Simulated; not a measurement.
{"formula": "CaMnBi2", "space_group": "P4/nmm", "property": "optical response and colour of a metal", "method": {"name": "r²SCAN+rVV10", "program": "dft", "known_error": "In our tests on 21 metals, its reflectance near 633 nm missed the measured one by 4 percentage points in the median, but by 19 to 28 in copper, TiN and AuAl₂, and in an earlier test by 38 in VN."}, "notes": ["The spectrum is that of independent particles, without local fields or spin–orbit coupling. The free electrons' damping isn't calculated, but taken as 0.1 eV. The transitions between bands are smeared by 0.1 eV, and their lifetimes, which would smooth peaks and dips, are left out.", "A reflectance is a flat surface's at normal incidence, and the colour is that of its mirror reflection in daylight. They and ε are means over polarisations. The film is free-standing and has that mean ε, and the sunlight is AM1.5G. The sphere is far smaller than the wavelength, and a value for a range is a mean over photon energy. The dip is the lowest clear local minimum from 390 to 750 nm, and its place is only rough.", "These are the figures of the magnetic order that is given, and can change much with that order. The plasma energy and colour can be far off if the moments are false.", "The lowest plasmon is taken as the first energy at which ε₁ rises through zero with an ε₂ under 2, or under 5 if that zero is sharp. The strongest peak of energy loss can lie far higher. Over 8 eV ε₁ often grazes zero, so the plasmon can be many eV wide, and another zero could have counted. Its energy hasn't been tested against measurement.", "The remaining notes are on the crystal's structure and ground state.", "r²SCAN+rVV10 can give a metal moments that are too large, or that the real one lacks, and can choose the wrong order."], "values": {"unscreened_plasma_energy_of_free_electrons_eV": 4.6, "least_unscreened_plasma_energy_over_polarisations_eV": 0.34, "polarisation_of_plasmon_and_onset": "across c", "lowest_plasmon_eV": 13.83, "interband_onset_eV": null, "reflectance_percent": {"450 nm": 44, "550 nm": 38, "633 nm": 38, "650 nm": 41}, "permittivity_at_633_nm": {"ε1": 3.5, "ε2": 10}, "dip_in_reflectance": {"wavelength_nm": 600, "reflectance_percent": 35}, "interband_ε2": {"0.5 eV": 7.2, "0.75 eV": 5.3, "1 eV": 4.9, "1.25 eV": 8.1, "1.5 eV": 11, "2 eV": 9.5, "3 eV": 12, "5 eV": 7.9}, "colour_CIELAB": {"L*": 68, "a*": 0, "b*": -6, "C*": 6}, "sunlight_absorbed_by_an_opaque_piece_percent": 49, "daylight_through_a_10_nm_film_percent": 38, "width_of_hyperbolic_range_eV": 0.96, "absorption_of_a_small_sphere_in_water_um2_per_um3": {"400 to 700 nm": 15, "700 to 1350 nm": 8.7}, "mean_interband_ε2_from_800_to_2500_nm": 7.0}, "structure": {"origin_choice": 2, "cell": {"a": 4.472, "c": 11.052}, "sites": [["Ca", "2c", 0.25, 0.25, 0.2696], ["Mn", "2a", 0.75, 0.25, 0], ["Bi", "2b", 0.75, 0.25, 0.5], ["Bi", "2c", 0.25, 0.25, 0.8404]], "relaxed_in": "r²SCAN+rVV10", "starting_structure": "a measured one from the Crystallography Open Database"}, "ground_state": {"method": "r²SCAN+rVV10", "program": "dft", "energy_above_hull_meV_per_atom": 0, "magnetic_order": "antiferromagnetic"}, "notes_on_the_results": {"notes": ["The free electrons' plasma energy is 4.60 eV (5.6 across c and 0.3 along c). The plasmon is given for light polarised across c, where the crystal conducts best. That polarisation's ε₁ first rises through zero at 1.90 eV, but with an ε₂ of 8.2 that is too damped to count as a plasmon. The lowest zero that is sharp, or has little loss, is the plasmon at 13.83 eV.", "Up to 8 eV, the mean ε₂ of the transitions between bands has a local peak of 14 at 2.8 eV. For light polarised across c, the ε₂ of the transitions between bands is already over 1 at 0.3 eV, the lowest energy that is looked at, so no onset is given. A clear window, in which it stays under 1 just above the plasmon, is looked for only where the plasmon lies under 5 eV.", "At 633 nm, depending on the polarisation, it reflects 36% across c and 44% along c, a contrast of 8 points.", "Between 0.5 and 5 eV, a small sphere of it in water absorbs with its most prominent peak at 1.93 eV, where its cross-section for each volume is 16 μm² per μm³ and ε is 0.44 + 8.0i for the polarisation that absorbs most. By 5 eV that cross-section has risen further, to 65. The sphere's plasmon needs ε₁ near −3.5 and a small ε₂.", "From 0.3 eV, the lowest energy that is looked at, to 1.26 eV the crystal is hyperbolic: ε₁ is negative for one polarisation and positive for another, and in both larger in size than ε₂. The loss matters least at 0.56 eV, where ε is −103 + 27i across c and 19 + 1.6i along c. Its upper end is set by the negative ε₁, and just beyond it ε is −9.1 + 9.3i across c.", "The remaining notes are on the crystal's structure and ground state.", "Spin–orbit coupling takes the ground state's density of states at the Fermi level from 0.23 to 0.31 per eV per atom."]}, "run_times": {"this_property": ["r²SCAN+rVV10 single point with independent-particle optics (8 atoms, 384 k-points, 81 empty bands, spin-polarised): 24 min on 16 vCPUs (AMD EPYC)."]}}